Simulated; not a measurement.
{"title": "BH* → B* + H*, bridging neighbouring atoms of two dimers in one row (Si and Si) on Si(001)-2×1", "sort": "decomposition of an adsorbed fragment", "process": "epitaxy on Si from the vapour, or its doping, pretreatment or contamination", "equation": "BH* → B* + H*", "surface": "Si(001)-2×1: rows of dimers, eight to a cell. It is clean but for the reacting site. The site is neighbouring atoms of two dimers in one row (Si and Si), which the group bridges. In the equation, * marks a group on the surface.", "series": [{"series": "decomposition of an adsorbed fragment, as the reaction changes (crystal: Si; face: (001)-2×1; cover of the other sites: none; bridging neighbouring atoms of two dimers in one row (Si and Si))", "what_changes": "the reaction", "here": "BH* → B* + H*"}, {"series": "decomposition of an adsorbed fragment, as the site changes (reaction: BH* → B* + H*; crystal: Si; face: (001)-2×1; cover of the other sites: none)", "what_changes": "the site", "here": "bridging neighbouring atoms of two dimers in one row (Si and Si)"}, {"series": "decomposition of an adsorbed fragment, as the crystal changes (reaction: BH* → B* + H*; face: (001)-2×1; cover of the other sites: none; site: neighbouring atoms of two dimers in one row, bridged)", "what_changes": "the crystal", "here": "Si, bridging neighbouring atoms of two dimers in one row (Si and Si)"}, {"series": "decomposition of an adsorbed fragment, as the crystal changes (reaction: BH* → B* + H*; face: (001)-2×1; cover of the other sites: none; strain: that of growth on Si; bridging neighbouring atoms of two dimers in one row (Si and Si))", "what_changes": "the crystal", "here": "Si"}, {"series": "decomposition of an adsorbed fragment, as the top layers change (reaction: BH* → B* + H*; crystal: Si; face: (001)-2×1; cover of the other sites: none; site: neighbouring atoms of two dimers in one row, bridged)", "what_changes": "the top layers", "here": "the crystal's own, bridging neighbouring atoms of two dimers in one row (Si and Si)"}], "method": {"slab": "The slab has 7 atomic layers, and was built at the bulk's r²SCAN+rVV10 lattice constants. Its lowest two layers are held, as is the underside's ending of H. The top's reconstruction and cover were chosen, and weren't tested against others. For this record DFT relaxed all but the 64 held atoms of the slab's 146 (BSi₁₁₂H₃₃), in a periodic cell of 15.37 by 15.37 Å at 90° (2.36 nm²) that is 22.5 Å high.", "dft": "Plane-wave PAW DFT in our DFT code, with a cutoff of 510 eV (around which the plane waves fade out), the single k-point (0.25, 0.25), Gaussian smearing of 0.02 eV and a dipole correction. Structures were converged on r²SCAN+rVV10's own forces, to 0.03 eV/Å unless a doubt says otherwise, by our optimiser, in which a learned potential only chooses the next point. Each energy is then a single point with a search for lower electronic states, magnetic ones included. The values in HSE06-D3(BJ), rev-vdW-DF2 and RPBE are such single points on r²SCAN+rVV10's structures, and not those methods' own minima or saddles. RPBE has no dispersion term, so can put a state that dispersion binds, as it does a large adsorbed molecule, far too high.", "search": "Paths were searched with the potential PET-MAD (PET-MAD-S 1.6, learned from r²SCAN without spin), with D3(BJ) added. From 4 choices of reacting atoms it relaxed 101 poses with the bonds half made, tried to climb from 7 of them to saddles, and drove the bonds from 10 other starts, and found 16 paths, repeats included. The choices were of these sorts: the group's H moves to a surface Si atom that is bonded to its site; the group's H moves to a surface Si atom that is three or more bonds from its site. 3 of the lowest paths were then tried in DFT. The record gives one that runs downhill from the gas if there is one, and otherwise the lowest, preferring those without side reactions. Each saddle has a negative curvature in DFT, and was followed down on both sides. A lower path, or another reaction altogether, may exist.", "zero_point_terms": "They are harmonic, from the vibrations of 8 atoms at and around the reacting bonds, with all the others held. Each is for r²SCAN+rVV10's own states, and needn't suit a method whose value is between others.", "warnings": "The optimiser's points go through the program's interface for dynamics, which can warn of a trajectory's energy whenever the search jumps to an unrelated structure. A real change of electronic state at a given structure shows against its single point, and is then listed as a doubt."}, "known_errors": ["This sort of step missed our check against measurements. Against a barrier that we estimated from the measured lifetime of SiH₃ on Si(001) and an assumed prefactor, with zero-point terms added and the lowest of our mechanisms, r²SCAN+rVV10 was 0.34 eV too low (36% of its size). On the same structures the error was 0.34 eV (37%) in HSE06-D3(BJ), 0.53 eV (56%) in rev-vdW-DF2, 0.40 eV (43%) in RPBE.", "In 94 random steps of this kind, a second search with two to four times the tries found a path more than 0.1 eV lower, or one with no barrier, in 6, where barriers averaged 1.0 eV. Six slower ones hadn't ended, and neither search can find a mechanism that wasn't among its routes.", "On our structures, mostly of non-metals, VASP's single points repeated 133 of r²SCAN+rVV10's barriers to 0.008 eV on average (1% of their mean size), and 159 reaction energies to 0.012 eV (1%). A finer k-mesh moved such values by under 0.01 eV on average (under 1%), and by 0.17 eV at most.", "Energies are electronic ones, extrapolated to no smearing, with no zero-point, thermal or entropy terms and no spin–orbit coupling. They hold for this slab and coverage, and the slab's size wasn't varied for this case."], "doubts": ["Some of these results are doubtful; see the notes after them."], "reacting_bonds": {"site_and_mechanism": "the group's H moves to a surface Si atom that is bonded to its site", "bonds_to_form": ["H146–Si16"], "bonds_to_break": ["B145–H146"]}, "outcome": "One saddle was found on the path.", "values": [{"quantity": "barrier", "definition": "The energy of the saddle less that of the surface before the step. The path itself starts 1.05 eV above the latter, and no barrier between those two was calculated.", "eV": {"r²SCAN+rVV10": 2.03, "HSE06-D3(BJ)": 2.21, "rev-vdW-DF2": 1.89, "RPBE": 1.88}, "agreement": "The slab's 3 methods with dispersion span 0.32 eV, or 16% of r²SCAN+rVV10's value.", "zero_point_term_to_add_eV": {"r²SCAN+rVV10": -0.12}}, {"quantity": "reverse barrier", "definition": "The energy of the saddle less that of the path's end.", "eV": {"r²SCAN+rVV10": 1.58, "HSE06-D3(BJ)": 1.6, "rev-vdW-DF2": 1.35, "RPBE": 1.37}, "agreement": "The slab's 3 methods with dispersion span 0.25 eV, or 16% of r²SCAN+rVV10's value.", "zero_point_term_to_add_eV": {"r²SCAN+rVV10": -0.09}}, {"quantity": "reaction energy", "definition": "The energy of the path's end less that of the surface before the step. It's negative where the step releases energy. The product is the minimum in which this path ends, and may not be the lowest.", "eV": {"r²SCAN+rVV10": 0.45, "HSE06-D3(BJ)": 0.61, "rev-vdW-DF2": 0.53, "RPBE": 0.5}, "agreement": "The slab's 3 methods with dispersion agree on the sign, and span 0.16 eV, or 36% of r²SCAN+rVV10's value. RPBE, without dispersion, has the same sign as r²SCAN+rVV10.", "zero_point_term_to_add_eV": {"r²SCAN+rVV10": -0.03}}], "rate_constants": {"about": "log₁₀ of rates in s⁻¹ over one saddle at one site, by harmonic transition-state theory. Each takes its method's energies, and r²SCAN+rVV10's quantum vibrations of the atoms that the zero-point terms cover, with those under 50 cm⁻¹ raised to that. The spread is that of the methods with dispersion. It isn't the whole error, since tunnelling, other paths, anharmonic motion and the other atoms' entropy are left out. None is given where a barrier is too low for the theory, or from a molecule that the method binds by under 3kT. They haven't been checked against measurements, and aren't rates of growth or etching.", "tables": [{"of": "From the surface before the step over the saddle.", "rates": [{"celsius": 400, "log10_per_second": {"r²SCAN+rVV10": -0.8, "HSE06-D3(BJ)": -2.2, "rev-vdW-DF2": 0.3, "RPBE": 0.4}, "spread_in_decades": 2.5}, {"celsius": 600, "log10_per_second": {"r²SCAN+rVV10": 2.6, "HSE06-D3(BJ)": 1.5, "rev-vdW-DF2": 3.4, "RPBE": 3.5}, "spread_in_decades": 1.9}, {"celsius": 800, "log10_per_second": {"r²SCAN+rVV10": 4.7, "HSE06-D3(BJ)": 3.8, "rev-vdW-DF2": 5.4, "RPBE": 5.4}, "spread_in_decades": 1.6}, {"celsius": 1000, "log10_per_second": {"r²SCAN+rVV10": 6.2, "HSE06-D3(BJ)": 5.4, "rev-vdW-DF2": 6.7, "RPBE": 6.8}, "spread_in_decades": 1.3}]}, {"of": "Backwards from the path's end over the saddle.", "rates": [{"celsius": 400, "log10_per_second": {"r²SCAN+rVV10": 2.4, "HSE06-D3(BJ)": 2.2, "rev-vdW-DF2": 4.0, "RPBE": 3.9}, "spread_in_decades": 1.8}, {"celsius": 600, "log10_per_second": {"r²SCAN+rVV10": 5.0, "HSE06-D3(BJ)": 4.9, "rev-vdW-DF2": 6.3, "RPBE": 6.2}, "spread_in_decades": 1.4}, {"celsius": 800, "log10_per_second": {"r²SCAN+rVV10": 6.7, "HSE06-D3(BJ)": 6.6, "rev-vdW-DF2": 7.7, "RPBE": 7.6}, "spread_in_decades": 1.1}, {"celsius": 1000, "log10_per_second": {"r²SCAN+rVV10": 7.8, "HSE06-D3(BJ)": 7.7, "rev-vdW-DF2": 8.7, "RPBE": 8.6}, "spread_in_decades": 1.0}]}]}, "notes": ["A separate search over sites and conformers found no product of this equation alone that lies more than 0.05 eV below this path's.", "HSE06-D3(BJ)'s values are less sure, since the program warned of the surface before the step, the saddle and the path's end (dispersion reference change, gap may close).", "rev-vdW-DF2's values are less sure, since the program warned of the path's end (changed order).", "RPBE's values are less sure, since the program warned of the path's end (changed order)."], "states": {"about": "All of these are r²SCAN+rVV10's, unless a key names another method. An atom's number is its place in the cell, and a bonded neighbour is any atom within about 1.3 times the sum of the covalent radii, which at a saddle can be a mere contact. Energies count from the surface before the step, with any arriving gas far away. An imaginary wavenumber is from DFT's curvature along a direction that the optimiser's model gave, so its size is a lower limit. Stiff vibrations are the harmonic ones above 1300 cm⁻¹, of the atoms around the reacting bonds alone. Bader's charges are left out where their basins were doubtful, and on a slab with covalent bonds between like atoms, where their signs can mislead. Löwdin's are on another scale, and are too positive by the electrons that their orbitals miss, as their mean shows. Atoms' moments are Hirshfeld's. A slab's gap and edges are those of the whole thin slab at its k-points, surface states and underside included, so they aren't the material's own. Those points omit Γ, so they can overstate even the slab's gap, and serve only to compare states. The dipole is the whole cell's, and is positive where its positive end is on top.", "in_order": [{"state": "the surface before the step", "is": "a minimum", "energy_eV": 0.0, "lengths_Å": {"H146–Si16": 4.84, "B145–H146": 1.2}, "stiff_vibrations_per_cm": [2561], "bonded_neighbours_Å": {"Si16": "Si28 2.33, Si32 2.33, Si15 2.37", "B145": "H146 1.20, Si11 1.99, Si15 2.00, Si27 2.12", "H146": "B145 1.20"}, "loewdin_charges_e": {"Si16": 0.05, "B145": -0.56, "H146": 0.1, "mean of all atoms": 0.04}, "moments_muB": {"cell": 0.0, "Si16": -0.54, "Si12": 0.54}, "gap_eV": {"r²SCAN+rVV10": 0.53, "HSE06-D3(BJ)": 0.88}, "band_edges_from_the_vacuum_eV": {"r²SCAN+rVV10": {"highest_filled": -5.22, "lowest_empty": -4.69}, "HSE06-D3(BJ)": {"highest_filled": -5.36, "lowest_empty": -4.48}}, "dipole_e_Å": -0.28}, {"state": "the path's start", "is": "a minimum", "energy_eV": 1.05, "lengths_Å": {"H146–Si16": 2.65, "B145–H146": 1.21}}, {"state": "the saddle", "is": "a saddle", "energy_eV": 2.03, "lengths_Å": {"H146–Si16": 1.62, "B145–H146": 1.64}, "angles_deg": {"B145–H146–Si16": 93}, "imaginary_wavenumber_per_cm": 846, "stiff_vibrations_per_cm": [1615], "bonded_neighbours_Å": {"Si16": "H146 1.62, Si28 2.34, Si15 2.39, Si32 2.50, B145 2.36", "B145": "Si15 1.95, Si11 2.04, Si16 2.36, Si27 2.51", "H146": "Si16 1.62"}, "loewdin_charges_e": {"Si16": 0.23, "B145": -0.35, "H146": 0.04, "mean of all atoms": 0.04}, "moments_muB": {"cell": 2.0, "Si12": 0.55, "Si11": 0.16, "Si16": 0.13, "B145": 0.12}, "gap_eV": {"r²SCAN+rVV10": 0.33, "HSE06-D3(BJ)": 0.55}, "dipole_e_Å": -0.23}, {"state": "the path's end", "is": "a minimum", "energy_eV": 0.45, "lengths_Å": {"H146–Si16": 1.49, "B145–H146": 4.1}, "stiff_vibrations_per_cm": [2165], "bonded_neighbours_Å": {"Si16": "H146 1.49, Si32 2.35, Si28 2.35, Si15 2.40", "B145": "Si11 1.93, Si15 1.94, Si27 2.07", "H146": "Si16 1.49"}, "loewdin_charges_e": {"Si16": 0.17, "B145": -0.49, "H146": -0.04, "mean of all atoms": 0.04}, "moments_muB": {"cell": -2.0, "Si12": -0.61, "B145": -0.49}, "gap_eV": {"r²SCAN+rVV10": 0.5, "HSE06-D3(BJ)": 0.85}, "dipole_e_Å": -0.28}]}, "structures": {"about": "Positions in Å of the reacting groups and the atoms that hold them, with the vacuum along +z. The slab is periodic in its plane, so two bonded atoms may be printed a cell apart. The minima and saddles are r²SCAN+rVV10's.", "the path's start": "Si11 8.45 7.78 15.07; Si15 8.38 11.48 15.04; Si16 10.77 11.54 14.94; Si27 7.91 9.62 13.56; Si28 11.48 9.61 13.79; Si32 11.45 13.43 13.77; B145 8.12 9.62 15.67; H146 9.28 9.61 15.99", "the saddle": "Si11 8.65 8.04 15.11; Si15 8.16 11.51 14.82; Si16 10.53 11.24 14.97; Si27 7.82 9.63 13.51; Si28 11.47 9.54 13.65; Si32 11.41 13.33 13.91; B145 8.75 9.95 15.82; H146 10.23 10.44 16.34", "the path's end": "Si11 8.52 7.88 15.06; Si15 8.43 11.38 15.04; Si16 10.83 11.49 15.00; Si27 7.81 9.63 13.50; Si28 11.47 9.61 13.74; Si32 11.44 13.40 13.78; B145 7.83 9.61 15.56; H146 11.39 11.48 16.38"}, "notes_on_the_results": {"doubts": ["A further relaxation, which began with an unpaired electron on each lone dangling bond, lowered the surface before the step by 0.13 eV in r²SCAN+rVV10, and the values use that form. The way to it wasn't calculated, and any other state with two such bonds may be too high by about as much.", "As relaxed, the surface differs from the surface as it was built and described: it has gained 1 Si–B bond.", "The path's start lies 1.05 eV above the surface before the step. No path up to it was converged, so a higher saddle may lie there.", "The total spin changes between the path's start and the saddle. The crossing between the spin states wasn't calculated, and may lie higher or slow the step.", "The program warned of the electronic state or energy of the saddle (uncompensated moments).", "The program warned of the electronic state or energy of the path's end (changed order)."]}, "run_times": ["relaxations with the learned potential PET-MAD and D3(BJ) (146 atoms): 57 s on 8 vCPUs (AMD EPYC).", "r²SCAN+rVV10 relaxation in our DFT code, with the learned potential PET-MAD choosing the steps, 13 runs (146 to 148 atoms): 72 to 1,173 s each on 16 vCPUs (AMD EPYC, Intel Xeon).", "r²SCAN+rVV10 single point in our DFT code, with a search for lower electronic states, 18 runs (146 atoms): 164 to 2,472 s each on 16 vCPUs (AMD EPYC, Intel Xeon).", "search for the step's paths with the learned potential PET-MAD and D3(BJ) (146 atoms): 1,598 s on 16 vCPUs (AMD EPYC).", "r²SCAN+rVV10 search for saddles and their ends in our DFT code, with the learned potential PET-MAD choosing the steps, 2 runs (146 atoms): 1,288 to 4,015 s each on 16 vCPUs (AMD EPYC).", "rev-vdW-DF2 single point in our DFT code, with a search for lower electronic states (146 atoms): 111 s on 16 vCPUs (AMD EPYC).", "RPBE single point in our DFT code, with a search for lower electronic states (146 atoms): 80 s on 16 vCPUs (AMD EPYC).", "HSE06-D3(BJ) single point in our DFT code, with a search for lower electronic states (146 atoms): 723 s on 16 vCPUs (AMD EPYC).", "rev-vdW-DF2 single points on 2 structures in our DFT code, with a search for lower electronic states (146 atoms): 447 s on 16 vCPUs (AMD EPYC).", "RPBE single points on 2 structures in our DFT code, with a search for lower electronic states (146 atoms): 572 s on 16 vCPUs (Intel Xeon).", "HSE06-D3(BJ) single points on 2 structures in our DFT code, with a search for lower electronic states (146 atoms): 43 s on one H200.", "r²SCAN+rVV10 force constants by finite differences in our DFT code, 3 runs (146 atoms): 3,060 to 5,012 s each on 16 vCPUs (AMD EPYC, Intel Xeon).", "search for the lowest product with the learned potential PET-MAD and D3(BJ) (146 atoms): 433 s on 16 vCPUs (AMD EPYC)."]}